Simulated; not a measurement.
{"formula": "GeSb2Te4", "space_group": "R3m", "property": "point defect", "of": {"defect": "F on Te's site", "site": ["Te", "3a", 0, 0, 0.4379]}, "method": {"name": "HSE06 supercell at one k-point, with the atoms held where r²SCAN+rVV10 left them after a search in PBEsol, and corrected for its size", "program": "VASP 6.6.1, with our DFT code for the band gap and the permittivities, our DFT code for the step to the valence-band top, and pydefect 0.10.1 for the correction", "known_error": "Twenty donors' levels were 0.13 eV from measured ones on average, but the eight deeper than 0.1 eV were 0.3 off and the worst 1.2. Any check of this hybrid's levels against measurement, here or in the notes, used r²SCAN's step from the supercell's highest filled level to the valence-band top. None was repeated with the hybrid's own step, which is used here. That step is calculated in our DFT code, and is taken to be the same in VASP. At its one k-point the perfect supercell has relaxed to a structure that differs by 0.05 Å (root mean square) from the crystal's own cell. The band edges are that cell's, and the supercell's may differ, so the levels' places in the gap are less sure."}, "notes": ["Only the nearest neighbours are listed, so longer bonds may be left out.", "The remaining notes are on the crystal's structure and ground state.", "Without spin–orbit coupling, a narrow gap in r²SCAN+rVV10 of a compound of Sb, Te, Hg or Tl can be too wide as well as too narrow.", "With spin–orbit coupling a gap in r²SCAN+rVV10 is usually too narrow, so it needn't be nearer the real one than the gap without."], "caution": "Some of these results are doubtful; see the notes after them.", "values": {"host_band_gap_eV": 0.4, "stable_charges": [1, -1], "transition_levels": [{"charges": "+1/-1", "above_valence_band_eV": 0.16, "below_conduction_band_eV": 0.25}]}, "structure": {"cell": {"a": 4.243, "c": 41.948}, "sites": [["Ge", "3a", 0, 0, 0], ["Sb", "3a", 0, 0, 0.1452], ["Sb", "3a", 0, 0, 0.5739], ["Te", "3a", 0, 0, 0.2821], ["Te", "3a", 0, 0, 0.4379], ["Te", "3a", 0, 0, 0.7], ["Te", "3a", 0, 0, 0.8603]], "relaxed_in": "r²SCAN+rVV10", "starting_structure": "a calculated one from the Materials Project"}, "ground_state": {"method": "r²SCAN+rVV10", "program": "our DFT code", "energy_above_hull_meV_per_atom": 15, "magnetic_order": "none"}, "notes_on_the_results": {"notes": ["Charges from +1 to −1 were calculated, in a supercell of 49 atoms whose images lie 11.2 Å apart. There, at one mean-value k-point, away from Γ, VASP relaxed 14 defect structures with PBEsol, and then, with r²SCAN+rVV10, the best at each charge that the defect held. A relaxation stops, often at its first step in the second functional, once it is predicted to gain under 4 meV more in the first or 8 meV in the second, and that gain is counted. One that runs out of steps may have up to 50 meV left. The size correction (after Kumagai and Oba) uses a static permittivity of 34 to 156 by axis, from our DFT code's perturbation theory with r²SCAN. That functional gives this crystal a direct gap of only 0.25 eV, so the permittivity is a rough one, from a coarse k-mesh that avoids the points of high symmetry. Of three sites it is on the one that is lowest at a charge of +1, by 0.00 and 0.18 eV in PBEsol. Its other charges were started only there, and on another site its levels may differ. Of the four sites that Te has, only three were calculated.", "VASP then ran HSE06 on three of the defect's structures and on the perfect cell, with the atoms held. Those are the states that were stable in r²SCAN or might become so, and the hybrid hasn't tested any other charge. The valence-band top is the perfect cell's highest level, moved by HSE06's own step from its k-point to the true top, and the gap of 0.4 eV is HSE06's by our DFT code. Spin–orbit coupling is left out, and may narrow that gap by up to a few tenths of an eV. The step from the perfect cell's highest filled level to the valence-band top is 0.39 eV, by two HSE06 runs in our DFT code on r²SCAN+rVV10's structures: the perfect supercell at its one k-point, and the crystal's own cell on a k-mesh. Having only one k-point shifts that level, usually downwards through the exact exchange, and counting the step from it cancels that error.", "As the Fermi level rises through the gap, the defect's charge goes from +1 to −1. (+1/−1) lies 0.16 eV above the valence-band top and 0.25 eV below the conduction-band bottom. It takes more than one electron at once (negative U), and there the charge 0 lies 0.15 eV higher.", "Counting from the valence-band top, the study from r²SCAN+rVV10's energies, in the same gap, has (+1/−1) at 0.06 eV.", "At a charge of +1, it has 3 Sb at 2.05 to 3.03 Å, where Te had 3 Sb at 2.99 Å, and lies 1.1 Å off the site. At a charge of −1, it has 2 Sb at 2.01 to 2.97 Å, where Te had 3 Sb at 2.99 Å (of which 1 Sb is now 3.23 Å away), and lies 1.1 Å off the site.", "The remaining notes are on the crystal's structure and ground state.", "Another structure of this formula, one from Alexandria in space group R-3m, lies 7 meV per atom below the crystal."]}, "run_times": {"this_property": ["Our DFT code, r²SCAN single point, 2 runs (7 atoms): 5 s (49 k-points) and 8 s (196 k-points) on 4 vCPUs (AMD EPYC 9R45).", "Our DFT code, r²SCAN single point with band energies, 4 runs (7 atoms): from 6 s (121 k-points, bands at 3 k-points) to 14 s (121 k-points, bands at 88 k-points) on 4 vCPUs, summing to 39 s.", "Our DFT code, HSE06 single point with band energies, 2 runs (7 atoms, 100 k-points, bands at 3 k-points): 74 to 80 s each on 16 vCPUs (AMD EPYC).", "Our DFT code, r²SCAN DFPT permittivity and Born charges with their ground state (7 atoms, 49 k-points): 4.8 min on 4 vCPUs (Intel Xeon 6975P-C).", "Our DFT code, r²SCAN DFPT Γ-point phonons with their ground state (7 atoms, 49 k-points): 14 min on 4 vCPUs (AMD EPYC 9R45).", "pydefect, finite-size charge corrections, 14 runs: 2 to 5 s each on 4 vCPUs, summing to 44 s.", "Our DFT code, HSE06 single point of the perfect supercell for the step to the valence-band top (49 atoms, 1 k-point): 49 s on 16 vCPUs (Intel Xeon).", "Our DFT code, HSE06 single point with band edges for the step to the valence-band top (7 atoms, 98 k-points): 71 s on 16 vCPUs (Intel Xeon).", "Its runs, timed or not, include those on the perfect crystal, and the semilocal search for the defect's structures."]}}